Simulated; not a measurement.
{"formula": "Pt3Si", "space_group": "C2/m", "property": "Raman spectrum", "method": {"name": "harmonic modes at Γ, from force constants by perturbation theory in r²SCAN", "program": "The DFT code, with our own scripts for the modes and their symmetries", "known_error": "In our tests on 8 metals, half of 23 measured Raman lines were met within 2.1%, but three were 13 to 15% off."}, "notes": ["Only a few kinds of bond are examined in naming a mode's motion, so it may also stretch others.", "The lines' areas aren't calculated.", "The k-points can move a metal's low modes far: in our tests a denser mesh raised one by half in one metal, and made a large imaginary one real in another.", "The values leave out spin–orbit coupling."], "caution": "Some of these results are doubtful; see the notes after them.", "values": {"lines_allowed_by_symmetry": 12, "strongest_line_cm-1": null, "strongest_line_percent_of_area": null, "strongest_line_efficiency_1e-9_per_cm_per_sr": null, "total_efficiency_1e-9_per_cm_per_sr": null, "lines": [{"frequency_cm-1": 68, "symmetry": "Bg", "kinetic_energy_and_motion": "Pt 100%"}, {"frequency_cm-1": 71, "symmetry": "Bg", "kinetic_energy_and_motion": "Pt 100%"}, {"frequency_cm-1": 77, "symmetry": "Ag", "kinetic_energy_and_motion": "Pt 100%"}, {"frequency_cm-1": 97, "symmetry": "Bg", "kinetic_energy_and_motion": "Pt 100%"}, {"frequency_cm-1": 102, "symmetry": "Ag", "kinetic_energy_and_motion": "Pt 94%"}, {"frequency_cm-1": 124, "symmetry": "Bg", "kinetic_energy_and_motion": "Pt 86%"}, {"frequency_cm-1": 130, "symmetry": "Ag", "kinetic_energy_and_motion": "Pt 93%"}, {"frequency_cm-1": 138, "symmetry": "Ag", "kinetic_energy_and_motion": "Pt 93%"}, {"frequency_cm-1": 173, "symmetry": "Bg", "kinetic_energy_and_motion": "Pt 100%"}, {"frequency_cm-1": 287, "symmetry": "Bg", "kinetic_energy_and_motion": "Si 85%; stretches Pt–Si"}, {"frequency_cm-1": 304, "symmetry": "Ag", "kinetic_energy_and_motion": "Si 88%; stretches Pt–Si"}, {"frequency_cm-1": 380, "symmetry": "Ag", "kinetic_energy_and_motion": "Si 92%; stretches Pt–Si"}], "optical_modes_by_where_symmetry_allows_them": {"Raman": "6Ag + 6Bg", "infrared": "3Au + 6Bu"}}, "structure": {"cell": {"a": 7.685, "b": 7.859, "c": 5.39, "beta": 132.98}, "sites": [["Pt", "4g", 0, 0.1827, 0], ["Pt", "4h", 0, 0.2741, 0.5], ["Pt", "4i", 0.2848, 0, 0.6418], ["Si", "4i", 0.2879, 0, 0.0794]], "relaxed_in": "r²SCAN", "starting_structure": "a calculated one from the Materials Project"}, "ground_state": {"method": "r²SCAN", "program": "dft", "energy_above_hull_meV_per_atom": 72, "magnetic_order": "none"}, "notes_on_the_results": {"notes": ["In r²SCAN the crystal has no gap, so any laser would be in resonance.", "A separate calculation of its harmonic spectrum, by frozen waves, found no imaginary mode at its own wavevectors."]}, "run_times": {"this_property": ["r²SCAN DFPT Γ-point phonons with their ground state (8 atoms, 9×9×9 k-mesh): 22 min on 16 vCPUs (AMD EPYC)."]}}